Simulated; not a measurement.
{"material": "amorphous W₅₈Al₂₁Zr₂₁", "nominal_atomic_percent": {"Al": 21.0, "W": 58.0, "Zr": 21.0}, "how_its_cells_were_made": "The learned potential PET-MAD-S 1.6 cooled 6 melts of about 100 atoms (starting temperature 3100 to 3300 K) at 34 to 36 K/ps, with its pressure corrected to DFT's, to 45% of their starting temperature, and then to 300 K in a few ps. VASP, in r²SCAN at one k-point, without spin, then relaxed each glass's atoms and volume at 0 K. So fast a quench leaves more disorder than a real glass has, and the composition may really crystallise or unmix.", "cell": "Number 5 of 6. One cell's values scatter about the glass's.", "atoms_in_the_cell": {"Al": 20, "W": 56, "Zr": 20}, "structure": {"method": "A learned potential's quench, relaxed in r²SCAN by VASP.", "cubic_cell_side_angstrom": 11.939, "positions_angstrom": {"Al": [[6.58, 2.12, 0.58], [10.25, 11.71, 0.41], [8.21, 0.26, 8.72], [10.81, 8.84, 8.93], [7.49, 7.1, 10.8], [10.05, 8.93, 3.82], [7.98, 2.38, 4.62], [2.51, 1.36, 1.18], [2.48, 2.28, 3.67], [10.28, 4.85, 6.31], [10.45, 1.4, 4.66], [4.29, 8.25, 1.63], [11.44, 10.45, 2.35], [8.46, 9.71, 7.6], [7.55, 11.54, 0.84], [6.5, 2.39, 9.85], [6.18, 11.3, 7.42], [7.06, 7.67, 6.44], [8.37, 4.53, 11.8], [6.75, 10.24, 5.01]], "W": [[5.7, 6.48, 8.7], [4.21, 2.59, 11.27], [11.38, 6.2, 8.31], [4.87, 4.01, 8.59], [6.49, 9.54, 2.54], [8.21, 6.97, 3.62], [1.82, 6.91, 0.45], [6.23, 9.3, 11.94], [8.73, 6.89, 8.5], [3.8, 9.65, 3.91], [1.29, 10.18, 9.04], [1.76, 11.4, 3.47], [5.08, 3.31, 4.54], [2.22, 10.25, 6.33], [4.86, 9.11, 6.47], [1.25, 7.57, 9.91], [1.04, 11.43, 0.28], [4.03, 5.48, 1.52], [9.59, 5.81, 1.86], [0.78, 4.84, 2.54], [11.84, 9.26, 11.58], [2.28, 3.06, 9.47], [0.87, 5.87, 5.89], [0.75, 8.88, 4.38], [1.06, 0.95, 5.5], [3.03, 4.91, 4.28], [1.62, 0.75, 7.97], [6.68, 6.89, 1.44], [2.96, 7.55, 5.7], [4.29, 1.38, 8.54], [2.71, 0.39, 10.44], [9.06, 2.33, 1.86], [4.64, 5.64, 6.46], [9.9, 3.98, 3.65], [11.18, 6.36, 4.02], [2.34, 5.63, 8.01], [0.33, 3.51, 4.9], [1.87, 3.78, 0.48], [8.46, 0.09, 6.07], [0.33, 3.49, 7.72], [3.85, 10.75, 8.39], [0.63, 4.9, 10.37], [4.79, 7.21, 11.18], [2.34, 7.13, 3.13], [6.08, 9.03, 9.24], [4.48, 2.97, 2.02], [11.63, 7.72, 1.84], [0.4, 2.02, 11.14], [5.81, 4.72, 11.33], [10.22, 4.18, 9.49], [3.35, 5.29, 10.43], [7.68, 4.62, 9.15], [1.9, 9.4, 1.78], [10.86, 3.9, 0.55], [0.86, 8.23, 7.26], [3.43, 8.09, 8.44]], "Zr": [[6.49, 2.24, 6.98], [6.11, 0.87, 3.25], [9.1, 1.89, 10.85], [4.34, 11.26, 1.39], [10.45, 6.78, 11.1], [7.45, 4.97, 5.91], [9.01, 8.86, 1.24], [8.69, 9.93, 10.47], [9.73, 2.24, 7.25], [11.06, 11.92, 9.5], [6.95, 4.29, 2.6], [11.82, 1.65, 2.24], [2.9, 3.07, 6.48], [5.76, 11.7, 10.46], [5.37, 6.99, 4.01], [4.02, 0.27, 5.57], [8.85, 11.45, 3.32], [3.3, 9.54, 11.09], [10.06, 7.72, 6.19], [11.14, 10.78, 6.22]]}}, "density": {"method": "The volume that VASP's r²SCAN gave after the learned potential's quench.", "known_error": "Against 31 measured amorphous metals it was 3% high on average, and its root-mean-square error in a change was 9%.", "g_per_cm3": 12.4}, "resistivity": {"method": "Calculated by the Kubo–Greenwood formula, in r²SCAN without spin, by our plane-wave PAW DFT code, at 500 eV on a shifted 3×3×3 mesh. The formula's delta function is broadened to a half-width of 0.1 eV at 1/e of its height. The conductivity is averaged over the axes. The structure is VASP's relaxed one, with no thermal motion, so the temperature enters only by the Fermi function. Spin–orbit coupling, localisation beyond the cell, and a real sample's impurities, voids and surfaces are left out.", "known_error": "It narrowly missed our bar on 93 measured amorphous metals with under 40% of Mn, Fe and Co. It was about 10% low on average, and the root-mean-square error of the logarithm was 26% (32% among films), against 53% for one constant. By a split made afterwards, the 71 that are based on transition metals give 21% against 28%, with 83% of clearly different pairs in the right order, where our bar is 85%. All ten that measure over 300 µΩ cm came out at 0.4 to 0.7 of that. Only one of the 93 held nitrogen, and none was a boride or phosphide of an early transition metal.", "cautions": ["Some of these results are doubtful; see the notes after them."], "at_300_k_microohm_cm": 180.0, "at_other_broadenings_microohm_cm": {"0.05 eV": 185.0, "0.2 eV": 174.0, "0.4 eV": 163.0}, "notes_on_the_results": {"cautions": ["In this cell, the program found no broadening at which the conductivity is level at 300 K.", "Among the checked alloys that were calculated at 100 to 200 µΩ cm, one constant did as well as this method (22%), so a small difference from another such alloy may not be real."]}}, "density_of_states": {"method": "Our sums over the same levels, in r²SCAN without spin, by our plane-wave PAW DFT code, each broadened by exp(−x²/s²) with s = 0.15 eV, and counting both spins.", "known_error": "It wasn't checked against measurements. A measured Sommerfeld coefficient is larger than the bare one, by the electrons' coupling to vibrations and spins.", "at_the_fermi_level_per_ev_and_atom": 0.65}, "run_times": ["r²SCAN ground state and Kubo–Greenwood sums in our DFT code (96 atoms): 194 s on 16 vCPUs (AMD EPYC)."]}